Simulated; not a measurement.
{"formula": "Eu2Zn2O2SeS", "space_group": "P3m1", "property": "relaxed structure and formation energy", "method": {"name": "r²SCAN", "program": "dft", "known_error": "On compounds other than oxides and halides in our tests, it missed measured formation enthalpies by 0.06 eV per atom and volumes by 1.6% on average. Its competing phases and elements may have used any of our builds. Put on one zero, their energies agreed within 0.13 meV per atom in nine of ten, but about one magnetic run in fifty ended in another state."}, "notes": ["A learned potential took the relaxation's first steps, and DFT finished it. No distortion of lower symmetry was looked for, except any that an order of spins or orbitals brings, so the crystal may be unstable against one.", "The hull is built from a list of measured and predicted phases of these elements, in the same method. Most of those were relaxed by a learned potential and then loosely by DFT, which in a few left the potential's cell as it was.", "The states at the Fermi level are averaged over about 0.1 eV.", "A label such as Eu1 counts that element's sites, in the structure's order.", "Our list of phases has no other structure of this formula, so none was compared.", "r²SCAN can make the volume of a compound of divalent Eu 5% too small.", "r²SCAN can choose the wrong magnetic order in a metal."], "caution": "Some of these results are doubtful; see the notes after them.", "values": {"formation_energy_eV_per_atom": -2.018, "energy_above_hull_meV_per_atom": 27, "cohesive_energy_eV_per_atom": 4.33, "band_gap_eV": 0.0, "states_at_fermi_level_per_eV_per_atom": 0.19, "unenhanced_sommerfeld_coefficient_mJ_per_K2_per_mol_of_atoms": 0.44, "density_g_per_cm3": 6.2, "volume_Å3_per_atom": 19.35, "magnetic_order": "ferromagnetic", "kind_of_order_is_decided_in_this_method": false, "net_moment_μB_per_formula_unit": 13.96, "dimensions_of_bonding": 3, "is_polar": true, "nearest_neighbours_Å": {"Zn–O": 1.9, "Eu–O": 2.38, "Zn–S": 2.4, "Zn–Se": 2.47}, "neighbours": {"Eu1": "3 O at 2.38 Å and 3 S at 3.17 Å [EuO₃S₃ octahedron, angles 77 to 111°]", "Eu2": "3 O at 2.38 Å and 3 Se at 3.28 Å [EuO₃Se₃ octahedron, angles 74 to 112°]", "Zn1": "1 O at 1.91 Å and 3 S at 2.40 Å [ZnOS₃ tetrahedron]", "Zn2": "1 O at 1.90 Å and 3 Se at 2.47 Å [ZnOSe₃ tetrahedron, angles 106 to 113°]", "O1 and O2": "1 Zn at 1.90 to 1.91 Å and 3 Eu at 2.38 Å", "Se": "3 Zn at 2.47 Å and 3 Eu at 3.28 Å", "S": "3 Zn at 2.40 Å and 3 Eu at 3.17 Å"}, "shortest_distances_of_other_pairs_Å": {"Eu–Zn": 3.45, "Eu–Eu": 3.94, "Zn–Zn": 3.94}, "lowest_mixture_of_other_formulas": [{"formula": "Eu3O3Se", "space_group": "C2/m", "share_of_atoms": 0.57, "formation_energy_eV_per_atom": -2.963, "structure_is_by_analogy": true}, {"formula": "ZnS", "space_group": "F-43m", "share_of_atoms": 0.25, "formation_energy_eV_per_atom": -0.982, "structure_is_from": "the Materials Project"}, {"formula": "ZnSe", "space_group": "F-43m", "share_of_atoms": 0.087, "formation_energy_eV_per_atom": -0.851, "structure_is_from": "the Materials Project"}, {"formula": "Eu4Zn51", "space_group": "R-3", "share_of_atoms": 0.081, "formation_energy_eV_per_atom": -0.227, "structure_is_from": "the Materials Project"}, {"formula": "ZnO", "space_group": "P6_3mc", "share_of_atoms": 0.012, "formation_energy_eV_per_atom": -1.636, "structure_is_from": "the Materials Project"}], "energy_above_that_mixture_meV_per_atom": 27}, "structure": {"cell": {"a": 3.936, "c": 11.543}, "sites": [["Eu", "1a", 0, 0, 0], ["Eu", "1b", "1/3", "2/3", 0.4848], ["Zn", "1c", "2/3", "1/3", 0.2596], ["Zn", "1c", "2/3", "1/3", 0.773], ["O", "1c", "2/3", "1/3", 0.4247], ["O", "1c", "2/3", "1/3", 0.9379], ["Se", "1a", 0, 0, 0.6894], ["S", "1b", "1/3", "2/3", 0.1917]], "relaxed_in": "r²SCAN", "before_relaxation": {"source": "a calculated one from the Open Quantum Materials Database", "space_group": "P3m1", "cell": {"a": 3.896, "c": 11.437}, "sites": [["Eu", "1a", 0, 0, 0], ["Eu", "1b", "1/3", "2/3", 0.4865], ["Zn", "1c", "2/3", "1/3", 0.2643], ["Zn", "1c", "2/3", "1/3", 0.7767], ["O", "1c", "2/3", "1/3", 0.4315], ["O", "1c", "2/3", "1/3", 0.9443], ["Se", "1a", 0, 0, 0.6887], ["S", "1b", "1/3", "2/3", 0.1921]]}}, "notes_on_the_results": {"notes": ["Through its 3 O and 3 S, Eu1 shares edges with 6 Eu and 3 Zn, and corners with 6 Zn. Through its 3 O and 3 Se, Eu2 shares edges with 6 Eu and 3 Zn, and corners with 6 Zn. Through its 1 O and 3 S, Zn1 shares edges with 3 Eu, and corners with 6 Eu and 6 Zn (Zn–S–Zn 110°). Through its 1 O and 3 Se, Zn2 shares edges with 3 Eu, and corners with 6 Eu and 6 Zn (Zn–Se–Zn 106°).", "The formation energy is relative to distorted bcc Eu (antiferromagnetic in r²SCAN), hcp Zn, O₂ molecules, trigonal Se and orthorhombic S₈.", "The magnetic order is undecided, since the lowest states are too close to rank with confidence.", "It has no gap, as the valence and conduction bands overlap, by at least 0.35 eV. r²SCAN puts europium's filled 4f states too high, which often closes a gap, and then makes its magnetic order unreliable. In that functional the crystal's electrons nearly fill whole bands, so the real one may well be a semiconductor."]}, "run_times": {"relaxation_and_ground_state": ["The learned potential PET-OMat, first guess at the structure, which DFT may not use (8 atoms): 8 s on 4 vCPUs (AMD EPYC).", "r²SCAN single point, 4 runs (8 atoms, spin-polarised): from 22 s (72 k-points) to 48 s (576 k-points, light settings) on 4 vCPUs (Intel Xeon), summing to 2.4 min.", "r²SCAN single point, 13 runs (spin-polarised): from 17 s (16 atoms, 200 k-points, light settings) to 2.8 min (32 atoms, 144 k-points, light settings) on 16 vCPUs (Intel Xeon), summing to 11 min.", "r²SCAN relaxation (8 atoms, 400 k-points, spin-polarised, 6 steps): 35 s on 16 vCPUs (Intel Xeon).", "r²SCAN single point with band energies, 3 runs (8 atoms, 882 k-points, spin-polarised): from 32 s (bands at 15 k-points) to 1.9 min (bands at 581 k-points) on 16 vCPUs (Intel Xeon), summing to 3.2 min.", "Together these used 4.2 vCPU-hours."]}}